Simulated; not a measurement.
{"formula": "CaLa5In6", "space_group": "Cmmm", "property": "plasma frequency and Fermi velocity", "method": {"name": "r²SCAN", "program": "The DFT code and BoltzTraP2 26.3.1", "known_error": "In our tests on 28 metals, its plasma frequencies missed the measured ones by 13% in the median and were mostly too high, most of all in the magnets Fe and FeSn, at 1.7 and 2.6 times the measured."}, "notes": ["BoltzTraP2 interpolated the bands from 4632 irreducible k-points. The sums over the Fermi surface are at 300 K, without spin–orbit coupling. The plasma frequency is Drude's, unscreened. All electrons are taken to have one mean free path λ, which isn't calculated. Correlations that make electrons heavier are left out."], "values": {"plasma_frequency_eV": 3.04, "rms_fermi_velocity_1e5_m_per_s": 4.61, "resistivity_times_mean_free_path_1e-16_ohm_m2": 28.2, "lowest_plasma_frequency_eV": 2.92, "highest_plasma_frequency_eV": 3.17, "resistivity_times_mean_free_path_along_best_axis_1e-16_ohm_m2": 25.6, "resistivity_times_mean_free_path_along_worst_axis_1e-16_ohm_m2": 34.7}, "structure": {"cell": {"a": 5.549, "b": 16.69, "c": 7.929}, "sites": [["Ca", "2a", 0, 0, 0], ["La", "2d", 0, 0, 0.5], ["La", "4i", 0, 0.3373, 0], ["La", "4j", 0, 0.33, 0.5], ["In", "4l", 0, 0.5, 0.2492], ["In", "8n", 0, 0.1637, 0.244]], "relaxed_in": "r²SCAN", "starting_structure": "a calculated one from the Alexandria database"}, "ground_state": {"method": "r²SCAN", "program": "dft", "energy_above_hull_meV_per_atom": 14, "magnetic_order": "none"}, "notes_on_the_results": {"notes": ["The plasma frequency is 3.17 eV along c, 3.03 along a and 2.92 along b, with a root mean square of 3.04. On their own k-mesh, these sums have 0.51 states per eV and atom at the Fermi level.", "The resistivity times λ is 25.6 × 10⁻¹⁶ Ω m² along c, 25.9 along a and 34.7 along b, with a harmonic mean of 28.2."]}, "run_times": {"this_property": ["r²SCAN single point with band energies, 13 runs (12 atoms, 144 k-points): from 13 s (bands at 45 k-points) to 1.8 min (bands at 1,544 k-points) on 16 vCPUs (AMD EPYC), summing to 11 min.", "BoltzTraP2, band interpolation and Boltzmann transport, 5 runs (12 atoms, 9 bands): from 4 s (45 irreducible k-points) to 21 s (1,734 irreducible k-points) on 4 vCPUs (AMD EPYC), summing to 41 s.", "BoltzTraP2, band interpolation and Boltzmann transport (12 atoms, 9 bands, 4,632 irreducible k-points): 95 s on 32 vCPUs (AMD EPYC).", "Together these used 4.0 vCPU-hours."]}}